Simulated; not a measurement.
{"formula": "C5H11MnNO6", "space_group": "Cc", "property": "effective masses", "method": {"name": "r²SCAN+U+rVV10 without spin–orbit coupling or phonons, as the bare bands' conductivity masses, averaged over each edge's carriers at 300 K", "program": "The DFT code and BoltzTraP2 26.3.1"}, "notes": ["A carrier's mass is the harmonic mean over directions.", "The distance to the next band is the least at one k-point, among the states within 0.1 eV of the edge.", "The moments are held in their order, which a real crystal may have lost at 300 K. Another order, even of nearly the same energy, can halve or double a heavy mass.", "Values are capped at 50 mₑ. A heavier mass is only rough, and the interpolation's noise can make it far too light.", "These masses can depend strongly on the U, and with the same U two codes differed by a quarter in one of our tests. Real carriers in such a crystal may hop as small polarons, which are left out.", "Coordinates of k are in the reciprocal axes of the conventional cell.", "The remaining notes are on the crystal's structure and ground state.", "In our tests on oxides of divalent Mn or Ni, the gap in r²SCAN with a U was mostly too narrow, by up to 1.8 eV.", "r²SCAN+U+rVV10 can choose the wrong magnetic order, or give one to a crystal that really has none."], "caution": "Some of these results are doubtful; see the notes after them.", "values": {"electron_mass_mₑ": 11, "electron_masses_by_direction_mₑ": {"at 24° from the normal to the ab plane": 7.0, "along b": 14, "at 2° from [10−1]": 14}, "electron_density_of_states_mass_mₑ": 9.4, "effective_density_of_conduction_states_at_300_K_per_cm3": 7.2e+20, "conduction_bottom_at": "Γ", "distance_to_the_next_conduction_band_of_its_spin_eV": 0.02, "hole_mass_mₑ": 30, "hole_masses_by_direction_mₑ": {"along b": 14, "along c": 41, "normal to the bc plane": "over 50"}, "hole_density_of_states_mass_mₑ": 20, "effective_density_of_valence_states_at_300_K_per_cm3": 2.2e+21, "valence_top_at": "zone-boundary point k = (0, 0, 0.5)", "distance_to_the_next_valence_band_of_its_spin_eV": 0.06}, "structure": {"cell": {"a": 14.338, "b": 8.312, "c": 8.729, "beta": 121.81}, "sites": [["N", "4a", 0.0028, 0.1977, 0.0046], ["H", "4a", 0.0105, 0.3927, 0.8585], ["H", "4a", 0.0525, 0.336, 0.5162], ["H", "4a", 0.0622, 0.2074, 0.8313], ["H", "4a", 0.1118, 0.1677, 0.2836], ["H", "4a", 0.1128, 0.3624, 0.1963], ["H", "4a", 0.1756, 0.1969, 0.1569], ["H", "4a", 0.269, 0.0425, 0.0268], ["H", "4a", 0.2955, 0.4369, 0.4444], ["H", "4a", 0.4169, 0.2626, 0.2247], ["H", "4a", 0.4407, 0.253, 0.5184], ["H", "4a", 0.4903, 0.4264, 0.4873], ["Mn", "4a", 0.3014, 0.2514, 0.7652], ["C", "4a", 0.0534, 0.2031, 0.5175], ["C", "4a", 0.1083, 0.2333, 0.1729], ["C", "4a", 0.2645, 0.4752, 0.0024], ["C", "4a", 0.3287, 0.0281, 0.5114], ["C", "4a", 0.4974, 0.2367, 0.3425], ["O", "4a", 0.1437, 0.1317, 0.6011], ["O", "4a", 0.2504, 0.3331, 0.9453], ["O", "4a", 0.2456, 0.4752, 0.6193], ["O", "4a", 0.3562, 0.1644, 0.5872], ["O", "4a", 0.3653, 0.0299, 0.921], ["O", "4a", 0.4619, 0.3683, 0.9331]], "relaxed_in": "r²SCAN+U+rVV10 (U = 1.7 eV on Mn)", "starting_structure": "a measured one from the Crystallography Open Database"}, "ground_state": {"method": "r²SCAN+U+rVV10", "program": "dft", "energy_above_hull_meV_per_atom": 120, "magnetic_order": "antiferromagnetic"}, "notes_on_the_results": {"notes": ["The valence band comes within 0.02 eV of its top at Γ too.", "Holes, whose edge lies at the zone-boundary point k = (0, 0, 0.5): 13.6 mₑ along b, 40.7 along c and over 520 normal to the bc plane, with a harmonic mean of 30.1. Their band comes within 0.02 eV of that edge at Γ, where the gap counts as direct. Their density-of-states mass, with all bands and valleys, is 19.8 mₑ. At the edge's own wavevector, the next band of its spin lies 0.12 eV lower. Among the states within 0.1 eV of the edge, that vertical distance falls to about 0.06 eV.", "The remaining notes are on the crystal's structure and ground state.", "In rougher runs, whose k-points may differ, another magnetic order lies only 2.3 meV per Mn above the one that is given, and has a gap in r²SCAN+U+rVV10 that is about 0.4 eV narrower."], "on_the_method": {"known_error": "We have no test on magnets or on bands as narrow as its electrons' and holes', whose masses depend strongly on the functional and the U, and whose real carriers often hop as small polarons."}}, "run_times": {"this_property": ["r²SCAN+U+rVV10 single point with band energies, 5 runs (48 atoms, 96 k-points, spin-polarised): from 49 s (bands at 1 k-point) to 4.3 min (bands at 320 k-points) on 16 vCPUs (AMD EPYC), summing to 14 min.", "BoltzTraP2, band interpolation and Boltzmann transport (48 atoms, 12 bands, 327 irreducible k-points): 4 s on 4 vCPUs (Intel Xeon).", "Together these used 3.7 vCPU-hours."]}}